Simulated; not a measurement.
{"formula": "MnFe2F8", "space_group": "I-42m", "property": "band gap", "method": {"name": "HSE06, without phonons or spin–orbit coupling", "program": "dft", "known_error": "In our tests on 44 magnetic insulators of 3d metals, HSE06 missed the measured gap, mostly an edge of absorption, by 0.7 eV on average, and was usually too wide."}, "notes": ["Whether the gap is direct is judged in the zone of the magnetic cell, which is twice as large as the crystal's primitive cell and folds its bands.", "Excitations within a partly filled d shell can absorb light far below this gap.", "The remaining notes are on the crystal's structure and ground state.", "r²SCAN+U can choose the wrong magnetic order, or give one to a crystal that really has none."], "structure": {"cell": {"a": 4.698, "c": 11.343}, "sites": [["Mn", "2a", 0, 0, 0], ["Fe", "4e", 0, 0, 0.3206], ["F", "8i", 0.2042, 0.2042, 0.1896], ["F", "8i", 0.2171, 0.2171, 0.427]], "relaxed_in": "r²SCAN+U (U = 1.7 eV on Mn and 2.5 eV on Fe)", "starting_structure": "a calculated one from the Open Quantum Materials Database"}, "values": {"band_gap_eV": 3.48, "gap_type": "direct", "least_direct_gap_eV": 3.48, "sizes_of_the_largest_moments_within_atomic_spheres_μB": {"Mn": 4.2, "Fe": 4.06}}, "ground_state": {"method": "r²SCAN+U", "program": "dft", "energy_above_hull_meV_per_atom": 31, "band_gap_eV": 2.47, "magnetic_order": "antiferromagnetic"}, "notes_on_the_results": {"notes": ["The remaining notes are on the crystal's structure and ground state.", "The crystal's relaxation began in space group I-4 with 11 atoms in the primitive cell, and ended within 0.03 Å of the higher symmetry of space group I-42m."]}, "run_times": {"this_property": ["HSE06 single point with band energies (22 atoms, 36 k-points, bands at 5 k-points, spin-polarised): 60 s on 16 vCPUs (AMD EPYC)."]}}